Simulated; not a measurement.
{"formula": "PtSnTe", "space_group": "Pca2_1", "property": "point defect", "of": {"defect": "Sb on Te's site"}, "method": {"name": "HSE06 supercell at one k-point, with the atoms held where r²SCAN left them after a search in PBEsol, and corrected for its size", "program": "VASP 6.6.1, with our DFT code for the band gap and the permittivities, and pydefect 0.10.1 for the correction", "known_error": "Only two deep acceptors' levels were checked, which were 0.06 and 0.13 eV deeper than measured; those tests had no host whose gap r²SCAN closes."}, "notes": ["Charges from +1 to −1 were calculated, in a supercell of 48 atoms whose images lie 11.3 Å apart. There, at one mean-value k-point, away from Γ, VASP relaxed eight defect structures with PBEsol, and then, with r²SCAN, the best at each charge that the defect held. A relaxation stops, often at its first step in the second functional, once it is predicted to gain under 4 meV more in the first or 8 meV in the second, and that gain is counted. One that runs out of steps may have up to 50 meV left. The size correction (after Kumagai and Oba) uses a static permittivity of 29 to 30 by axis, from our DFT code's perturbation theory with r²SCAN. That functional gives this crystal a direct gap of only 0.25 eV, so the permittivity is a rough one, from a coarse k-mesh that avoids the points of high symmetry.", "This method can miss carriers that trap themselves on low-spin Co in its oxides, so it may miss one on Pt here, and a shallow level may in truth be deep.", "A shallow level's depth isn't the hybrid's own, since the model takes its mass and permittivity from the study in r²SCAN."], "caution": "Some of these results are doubtful; see the notes after them.", "structure": {"cell": {"a": 6.542, "b": 6.567, "c": 6.528}, "sites": [["Pt", "4a", 0.0043, 0.2452, 0], ["Sn", "4a", 0.1286, 0.1189, 0.37], ["Te", "4a", 0.1247, 0.6287, 0.1229]], "relaxed_in": "r²SCAN", "starting_structure": "a calculated one from the Materials Cloud three-dimensional crystals database, as copied in the data set Massive Atomic Diversity"}, "values": {"host_band_gap_eV": 0.17, "stable_charges": [0, -1], "transition_levels": [{"charges": "0/-1", "above_valence_band_eV": 0.0, "below_conduction_band_eV": 0.17, "kind": "shallow acceptor"}]}, "ground_state": {"method": "r²SCAN", "program": "our DFT code", "energy_above_hull_meV_per_atom": 0, "magnetic_order": "none"}, "notes_on_the_results": {"notes": ["VASP then ran HSE06 on two of the defect's structures and on the perfect cell, with the atoms held. Those are the states that were stable in r²SCAN or might become so, and the hybrid hasn't tested any other charge. The valence-band top is the perfect cell's highest level, moved by r²SCAN's step from its k-point to the true top, and the gap of 0.2 eV is HSE06's by our DFT code. Spin–orbit coupling is left out, and may narrow that gap by up to a few tenths of an eV.", "As the Fermi level rises through the gap, the defect's charge goes from 0 to −1. (0/−1) is shallow: no deeper state of its hole was found, and a hydrogen-like model with a calculated band mass of 0.26 free-electron masses binds it by under 0.01 eV. No positive state was found to be stable in the gap.", "Counting from the valence-band top, the study from r²SCAN's energies, in the same gap, has (0/−1) shallow, under 0.01 eV from the valence-band top by a hydrogen-like model.", "At a charge of −1, it has 3 Pt at 2.72 Å and 1 Sn at 2.82 Å, where Te had 3 Pt at 2.73 to 2.76 Å and 1 Sn at 2.87 Å.", "In HSE06 some of the charge is in a band at a charge of 0, so that state is left out.", "These further numbers aren't settled. A state at a charge of 0 isn't counted, since some of the charge is in a band. If it is counted, then by HSE06's own states, at 0 and −1, (0/−1) lies 0.04 eV below the conduction-band bottom. The energy of so spread a hole depends on the cell. At its one k-point, the perfect crystal's highest filled level lies 0.16 eV below the valence-band top, and the hole gains up to 0.12 eV by exchange with itself.", "With so narrow a gap in r²SCAN the bands are far from parabolic, so the band mass is rough, and so is a shallow level's depth. Only the nearest neighbours are listed, so longer bonds may be left out.", "Another form of this crystal is 4 meV per atom lower, so this one may be unstable to a distortion that this supercell can't hold.", "The remaining notes are on the crystal's structure and ground state.", "Without spin–orbit coupling, a narrow gap in r²SCAN of a compound of Sb, Te, Hg or Tl can be too wide as well as too narrow."]}, "run_times": {"this_property": ["Our DFT code, r²SCAN single point (12 atoms, 36 k-points): 12 s on 4 vCPUs (AMD EPYC).", "Our DFT code, HSE06 single point with band energies, 3 runs (12 atoms, 54 k-points): from 5.0 min (bands at 6 k-points) to 7.9 min (bands at 9 k-points) on 16 vCPUs (Intel Xeon), summing to 20 min.", "Our DFT code, HSE06 single point (12 atoms, 54 k-points): 2.0 min on 16 vCPUs (Intel Xeon).", "Our DFT code, r²SCAN single point with band energies (12 atoms, 5×5×5 k-mesh, bands at 4 k-points): 37 s on 4 vCPUs (Intel Xeon).", "Our DFT code, r²SCAN DFPT permittivity and Born charges with their ground state (12 atoms, 36 k-points): 6.2 min on 16 vCPUs (Intel Xeon).", "Our DFT code, r²SCAN DFPT Γ-point phonons with their ground state (12 atoms, 36 k-points): 28 min on 16 vCPUs (Intel Xeon).", "pydefect, finite-size charge corrections, 8 runs: 2 to 4 s each on 4 vCPUs, summing to 22 s.", "Its runs, timed or not, include those on the perfect crystal, and the semilocal search for the defect's structures."]}}